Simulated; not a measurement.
{"formula": "SrGaNbO5", "space_group": "C2/c", "property": "band gap under pressure", "method": {"name": "r²SCAN, from cells of slightly less and more volume with the shape and atoms relaxed, at 0 K", "program": "dft", "known_error": "In our tests of r²SCAN on nine mostly stiff crystals without moments, the gap's dE/d ln V was on average 1.0 eV from the measured one and its dE/dP 7 meV per GPa, though a soft crystal's error per GPa can be many times that."}, "notes": ["The remaining notes are on the crystal's structure and ground state.", "In a wide-gap oxide of Ti, V, Nb, Ta, Mo or W, the gap in r²SCAN is typically 0 to 15% below the measured edge of absorption, by our tests."], "values": {"gap_slope_with_pressure_meV_per_GPa": 15.0, "gap_slope_with_log_volume_eV": -1.62, "least_direct_gap_slope_with_log_volume_eV": -1.36, "hydrostatic_bulk_modulus_GPa": 108}, "structure": {"cell": {"a": 6.91, "b": 9.245, "c": 7.484, "beta": 113.98}, "sites": [["Sr", "4e", 0, 0.3299, 0.25], ["Ga", "4e", 0, 0.6865, 0.25], ["Nb", "4a", 0, 0, 0], ["O", "4e", 0, 0.0617, 0.25], ["O", "8f", 0.0965, 0.2013, 0.6], ["O", "8f", 0.2003, 0.4401, 0.913]], "relaxed_in": "r²SCAN", "starting_structure": "a calculated one from the Alexandria database"}, "ground_state": {"method": "r²SCAN", "program": "dft", "energy_above_hull_meV_per_atom": 9, "band_gap_eV": 3.52, "magnetic_order": "none"}, "notes_on_the_results": {"notes": ["With 2% less and more volume (steps of 0.02 in ln V), and the shape and atoms relaxed, the pressure changes by +2.22 and −2.10 GPa, which is a bulk modulus of 108 GPa. Each 1% of volume changes a by 0.63%, b by 0.20% and c by 0.39%, and the angles too.", "The r²SCAN gap changes by +32 meV when squeezed and by −33 meV when stretched, so dE/d ln V is −1.62 eV and dE/dP is 15.0 meV per GPa.", "The least direct gap changes by +28 meV when squeezed and by −27 meV when stretched, so its dE/d ln V is −1.36 eV and its dE/dP is 12.6 meV per GPa."]}, "run_times": {"this_property": ["r²SCAN relaxation in a fixed cell, 7 runs (16 atoms, 175 k-points): from 11 s (2 steps) to 25 s (5 steps) on 16 vCPUs (AMD EPYC), summing to 2.3 min.", "r²SCAN single point with band energies, 3 runs (16 atoms, 45 k-points, bands at 60 k-points): 7 to 9 s each on 16 vCPUs (AMD EPYC), summing to 24 s.", "Together these used 43 vCPU-minutes."]}}